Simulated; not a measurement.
{"title": "the first reaction of FNO near the Si–N back bond (to *NH) of (*N)₂(*NH)SiF, on amorphous Si₃N₄ with 4.3 F and 4.3 NH per nm², at site 2", "sort": "an etchant's first reaction at a bond", "process": "chemical etching, by neutral molecules or atoms in a vacuum, with no ions, light or solvent", "equation": "the surface + FNO(g) → F (on the site's own Si62) + NO (near the surface, with no covalent bond to it), with the surface's N48–Si62 parted", "notation": "A star marks an atom that is bound to the rest of the solid, a dot a dangling bond, and (g) one molecule or atom in the gas.", "surface": "amorphous Si₃N₄ with 4.3 F and 4.3 NH per nm². The values are those of this slab's site 2 alone, and a glass's other sites can differ widely, even with the same formula.", "molecules": ["FNO, nitrosyl fluoride"], "method": {"slab": "The slab was cut from a glass that learned NEP potentials quenched from the melt, and that r²SCAN+rVV10 relaxed to zero stress. Its lower part is held, and the cut bonds there are capped with H. The learned PET-MAD-S 1.6 annealed both the glass and the slab's top, and r²SCAN+rVV10 then chose among several forms. For this record DFT relaxed all but the 39 held atoms of the slab's 95 (Si₃₁N₄₁H₁₈F₅), in a periodic cell of 10.73 by 10.87 Å at 87° (1.16 nm²) that is 25 Å high. The cell's sides and the held atoms' places were set beforehand, with our DFT code, another plane-wave PAW code.", "dft": "Plane-wave PAW DFT in VASP 6.6.1, with a cutoff of 500 eV, the Γ point alone, Gaussian smearing of 0.01 eV and a dipole correction. Each gas is one molecule in a box, at the same cutoff. The PAW datasets are VASP's F_GW_new, H_GW, N_GW_new, O_GW_new and Si, whose projectors are applied in real space on slabs. Structures were converged on r²SCAN+rVV10's own forces, to 0.03 eV/Å unless a doubt says otherwise, by our optimiser, in which a learned potential only chooses the next point. Each energy is then a single point from a fresh start, with its total moment held at a whole number. Where a closed shell on a slab had orbitals that polarise easily, or a narrow gap, a start with opposed moments was tried too, and a triplet if that won, if the gap was narrow or, in r²SCAN+rVV10, if one atom had filled and empty levels close together. A molecule with a small gap was tried at other total moments. Other methods began from r²SCAN+rVV10's moments, and on a slab kept an open shell's total. The lowest state is given, and that search can miss a lower one. The values in HSE06-D3(BJ), rev-vdW-DF2 and RPBE are such single points on r²SCAN+rVV10's structures, and not those methods' own minima or saddles. RPBE has no dispersion term, so can put a state that dispersion binds, as it does a large adsorbed molecule, far too high. Short launches in RPBE start each run, seed its spins, and print the charges of r²SCAN+rVV10's orbitals, which they then hold still. Their energies and forces, of which VASP can warn, aren't used. HSE06's exact exchange is on VASP's coarser grid (PRECFOCK = Fast), which by an estimate puts about 1% of such cases off by 0.02 to 0.05 eV, or over 10% of a small value.", "search": "Paths were searched with the potential PET-MAD (PET-MAD-S 1.6, learned from r²SCAN without spin), with D3(BJ) added. From 3 choices of reacting atoms it relaxed 112 poses with the bonds half made, tried to climb from 19 of them to saddles, and drove the bonds from 10 other starts, and found 21 paths, repeats included. The choices were of these sorts: end on; side on. 5 of the lowest paths were then tried in DFT. The record gives one that runs downhill from the gas if there is one, and otherwise the lowest, preferring those without side reactions. Each saddle has a negative curvature in DFT, and was followed down on both sides. A lower path, or another reaction altogether, may exist. Any barrier between the gas and the path's start wasn't searched for in DFT. Beside those counts, a second search from 40 new starts, with another learned potential, offered DFT no further path. Paths that begin after some other reaction were refused.", "zero_point_terms": "They are harmonic, from the vibrations of 9 atoms at and around the reacting bonds, with all the others held. DFT's are from central differences of 0.03 Å, which soften the turning of an X–H, so that a free H₂'s or HF's reads up to about 200i cm⁻¹. "}, "known_errors": ["Where 17 saddles from the same search were set against experiments, mostly for small molecules on silicon and metals, r²SCAN+rVV10's energy from the gas was off by 0.38 eV on average (70% of their mean size), and too low in 16. Against seven measured activation energies of eliminations from silanes, halodisilanes and germanes in the gas, r²SCAN+rVV10 with zero-point terms was off by 0.18 eV on average (8%), and missed our mark on the changes between like reactions (0.28 eV off, or about 100% of their mean size). On those molecules ωB97M-V (7%) and CCSD(T) (5%) met our marks. The highest step of one atom's removal didn't predict the measured activation energies of eight whole etches of Si and SiO₂, and missed our mark. Three of those, all by halogens or their atoms, had a stage for which no path to a stable product was found, and the other five were off by 0.8 eV on average (about 80%). These checks, and any counts of repeated searches, are from calculations in our DFT code, another code. The quickest 26 of 28 steps that were searched afresh in both codes had the same sort of outcome, though in one a search found only a part of the path. Their r²SCAN+rVV10 barriers and other energies differed by a mean 0.018 eV (under 2%), and by at most 0.05 eV but for two reaction energies (0.13 and 0.28 eV), whose searches probably found different products. The other 2 weren't compared.", "In a random 44 steps with a whole barrier, a harder search from another seed moved that by a mean 0.04 eV (3%), and lowered no highest saddle by over 0.05 eV, but in two it found only a barrier 0.3 or 0.5 eV (5 or 48%) higher. Of eight with a partial or stray path, it lowered one by 1.05 eV (75% of those barriers' mean). Of 11 with no barrier, it gave a saddle in one. ", "Energies are electronic ones, extrapolated to no smearing, with no zero-point, thermal or entropy terms and no spin–orbit coupling. They hold for this slab and coverage, and the slab's size wasn't varied for this case.", "Only this bond was searched, so the etchant may react more easily at another. "], "doubts": ["This is one patch of 1.2 nm² of one glass, whose sites differ from each other and from other patches'. Its top has tetrahedra that share an edge, which may be unusually reactive.", "Some of these results are doubtful; see the notes after them."], "reacting_bonds": {"mechanism_searched": "A search for the cleavage of just this bond found no path from the whole etchant and surface. So this one asked only for one N–F bond's parting beside it, and the equation tells what followed.", "how_the_search_began": "end on", "bonds_to_break": ["F96–N97"], "pairs_that_the_search_drew_together": ["Si62–F96"]}, "outcome": "One saddle was found on the path.", "values": [{"quantity": "barrier", "definition": "The energy of the saddle less that of the adsorbed complex. The path itself starts 0.07 eV above the latter, and no barrier between those two was calculated.", "eV": {"r²SCAN+rVV10": 0.53, "HSE06-D3(BJ)": 0.71, "rev-vdW-DF2": 0.53, "RPBE": 0.77}, "agreement": "The slab's 3 methods with dispersion span 0.18 eV, or 34% of r²SCAN+rVV10's value.", "zero_point_term_to_add_eV": {"r²SCAN+rVV10": 0.0}}, {"quantity": "saddle's energy from the gas", "definition": "The energy of the saddle less that of the reactants apart. It's negative where the saddle lies below the gas's level.", "eV": {"r²SCAN+rVV10": 0.01, "HSE06-D3(BJ)": 0.37, "rev-vdW-DF2": 0.06, "RPBE": 0.75}, "agreement": "The slab's 3 methods with dispersion agree on the sign, and span 0.36 eV.", "zero_point_term_to_add_eV": {"r²SCAN+rVV10": 0.04}}, {"quantity": "reverse barrier", "definition": "The energy of the saddle less that of the path's end.", "eV": {"r²SCAN+rVV10": 1.08, "HSE06-D3(BJ)": 1.26, "rev-vdW-DF2": 0.71, "RPBE": 1.12}, "agreement": "The slab's 3 methods with dispersion span 0.55 eV, or 51% of r²SCAN+rVV10's value."}, {"quantity": "adsorption energy", "definition": "The energy of the adsorbed complex less that of the reactants apart. It's negative where the gas binds, before it reacts. Only places near the reacting sites were searched.", "eV": {"r²SCAN+rVV10": -0.52, "HSE06-D3(BJ)": -0.34, "rev-vdW-DF2": -0.47, "RPBE": -0.02}, "agreement": "The slab's 3 methods with dispersion agree on the sign, and span 0.18 eV, or 35% of r²SCAN+rVV10's value.", "zero_point_term_to_add_eV": {"r²SCAN+rVV10": 0.04}}, {"quantity": "reaction energy", "definition": "The energy of the path's end less that of the reactants apart. It's negative where the step releases energy. The product is the minimum in which this path ends, and may not be the lowest.", "eV": {"r²SCAN+rVV10": -1.07, "HSE06-D3(BJ)": -0.89, "rev-vdW-DF2": -0.65, "RPBE": -0.37}, "agreement": "The slab's 3 methods with dispersion agree on the sign, and span 0.42 eV, or 39% of r²SCAN+rVV10's value. RPBE, without dispersion, has the same sign as r²SCAN+rVV10."}], "notes": ["HSE06-D3(BJ)'s values, and any that build on them, are less sure for the path's end, where r²SCAN+rVV10's gap is under 0.3 eV, since exact exchange on so few k-points can open a false gap."], "states": {"about": "All of these are r²SCAN+rVV10's, unless a key names another method. An atom's number is its place in the cell, and a bonded neighbour is any atom within about 1.3 times the sum of the covalent radii, which at a saddle can be a mere contact. Energies count from the surface before the step, with any arriving gas far away. An imaginary wavenumber is from DFT's curvature along a direction that the optimiser's model gave, so its size is roughly a lower limit. Stiff vibrations are the harmonic ones above 1300 cm⁻¹, of the atoms around the reacting bonds alone. An atom's moment is that within its Voronoi cell. A slab's gap and edges are those of the whole thin slab at its k-points, surface states and underside included, so they aren't the material's own. Where a molecule has no bound empty level, its LUMO is a state of its box. The dipole is the whole cell's, and is positive where its positive end is on top. Bader's charges are from VASP's smooth valence density, in basins that critic2 found, and in tests lay up to 0.23 e from those of our DFT code (about 6% of Si's, and 10% of H's). ", "in_order": [{"state": "the surface before the step", "is": "a minimum", "stiff_vibrations_per_cm": [3591], "bonded_neighbours_Å": {"Si62": "F92 1.59, N68 1.69, N56 1.80, N48 1.84"}, "bader_charges_e": {"Si62": 3.11}, "gap_eV": {"r²SCAN+rVV10": 4.04, "HSE06-D3(BJ)": 4.97}, "band_edges_from_the_vacuum_eV": {"r²SCAN+rVV10": {"highest_filled": -6.24, "lowest_empty": -2.2}, "HSE06-D3(BJ)": {"highest_filled": -6.93, "lowest_empty": -1.96}}, "dipole_e_Å": -0.63}, {"state": "the arriving gas", "is": "a molecule of NOF", "lengths_Å": {"F96–N97": 1.54}, "stiff_vibrations_per_cm": [1976], "bonded_neighbours_Å": {"F96": "N97 1.54", "N97": "O98 1.13, F96 1.54"}, "bader_charges_e": {"F96": -0.39, "N97": 0.9}, "homo_lumo_gap_eV": {"r²SCAN+rVV10": 4.02, "HSE06-D3(BJ)": 5.59}}, {"state": "the adsorbed complex", "is": "a minimum off the path, the lowest that was found with the gas whole, which may lie at another site", "energy_eV": -0.52, "lengths_Å": {"F96–N97": 1.67, "F96–H88": 2.11, "F96–Si60": 2.97}, "stiff_vibrations_per_cm": [2043, 3554], "bonded_neighbours_Å": {"Si60": "N56 1.71, N67 1.72, N39 1.75, N70 1.80", "H88": "N67 1.02", "F96": "N97 1.67", "N97": "O98 1.12, F96 1.67"}, "bader_charges_e": {"Si60": 3.08, "H88": 0.52, "F96": -0.5, "N97": 0.94, "sum over the atoms from the gas": -0.07}, "gap_eV": {"r²SCAN+rVV10": 1.31, "HSE06-D3(BJ)": 2.45}, "dipole_e_Å": -0.49}, {"state": "the path's start", "is": "a minimum", "energy_eV": -0.45, "lengths_Å": {"F96–N97": 1.63, "Si62–F96": 3.36}}, {"state": "the saddle", "is": "a saddle", "energy_eV": 0.01, "lengths_Å": {"F96–N97": 1.85, "Si62–F96": 2.04}, "stiff_vibrations_per_cm": [2086, 3556], "bonded_neighbours_Å": {"Si62": "F92 1.60, F96 2.04, N68 1.69, N56 1.83, N48 2.01", "F96": "Si62 2.04", "N97": "O98 1.11"}, "bader_charges_e": {"Si62": 3.12, "F96": -0.64, "N97": 0.96, "sum over the atoms from the gas": -0.18}, "gap_eV": {"r²SCAN+rVV10": 0.56, "HSE06-D3(BJ)": 1.32}, "dipole_e_Å": -0.33}, {"state": "the path's end", "is": "a minimum", "energy_eV": -1.07, "lengths_Å": {"F96–N97": 3.39, "Si62–F96": 1.59}, "bonded_neighbours_Å": {"Si62": "F92 1.59, F96 1.59, N56 1.69, N68 1.70", "F96": "Si62 1.59", "N97": "O98 1.14"}, "bader_charges_e": {"Si62": 3.2, "F96": -0.85, "N97": 0.58, "sum over the atoms from the gas": -0.76}, "moments_muB": {"cell": 0.0, "N48": -0.59, "N97": 0.57, "O98": 0.3, "N24": -0.12}, "gap_eV": {"r²SCAN+rVV10": 0.02, "HSE06-D3(BJ)": 0.46}, "dipole_e_Å": -0.59, "other_bonds_since_the_reactants": "N48–Si62 parted"}]}, "structures": {"about": "Positions in Å of the reacting groups and the atoms that hold them, with the vacuum along +z. The minima and saddles are r²SCAN+rVV10's. The slab is periodic in its plane, so two bonded atoms may be printed a cell apart.", "the path's start": "N48 7.79 2.45 11.42; N56 4.75 1.27 12.22; Si62 6.47 1.74 12.49; N68 7.39 0.39 12.89; F92 6.30 2.79 13.69; F96 5.31 -0.10 15.05; N97 4.48 1.16 15.67; O98 3.47 0.82 16.01", "the saddle": "N48 7.82 2.42 11.44; N56 4.74 1.29 12.28; Si62 6.46 1.72 12.74; N68 7.50 0.39 12.91; F92 6.38 3.12 13.51; F96 5.86 1.06 14.58; N97 4.27 1.96 14.88; O98 3.60 1.27 15.42", "the path's end": "N48 8.26 2.42 11.19; N56 4.56 1.17 12.36; Si62 5.93 1.28 13.36; N68 7.37 0.57 12.81; F92 6.19 2.79 13.77; F96 5.57 0.55 14.73; N97 3.68 3.35 15.02; O98 3.05 3.40 15.97"}, "notes_on_the_results": {"doubts": ["By the path's end, N48–Si62 parted too. The search didn't ask for that, and the energies include it.", "A lower electronic state turned up at the path's end, and was relaxed there. The path itself was followed in a higher one.", "In the path's end the slab has no gap over its k-points, as where a carrier spreads through it, so its total moment is only the one that was imposed. "]}, "run_times": ["search for the lowest product with the learned potential PET-MAD and D3(BJ), 2 runs (98 atoms): 474 to 541 s each on 16 vCPUs (AMD EPYC).", "search for the step's paths with the learned potential PET-MAD and D3(BJ), 2 runs (98 atoms): 3,547 to 6,396 s each on 16 vCPUs (AMD EPYC).", "starts for a second search with the learned potential PET-MAD and D3(BJ), 2 runs (98 atoms): 209 to 569 s each on 8 vCPUs (AMD EPYC, Intel Xeon).", "searches for saddles and their ends with a learned potential, and not DFT, 2 runs (98 atoms): 33 to 102 s each on one shared H100.", "r²SCAN+rVV10 relaxation in VASP, with the learned potential PET-MAD choosing the steps (95 atoms): 328 s on 16 vCPUs (AMD EPYC).", "r²SCAN+rVV10 single point in VASP, after a rough start in RPBE, 13 runs (95 to 98 atoms): 159 to 4,275 s each on 32 vCPUs (AMD EPYC, Intel Xeon).", "r²SCAN+rVV10 relaxation of a molecule in VASP, with the learned potential PET-MAD choosing the steps (3 atoms): 715 s on 8 vCPUs (AMD EPYC).", "r²SCAN+rVV10 single point of a molecule in VASP, after a rough start in RPBE (3 atoms): 135 s on 8 vCPUs (AMD EPYC).", "r²SCAN+rVV10 relaxation in VASP, with the learned potential PET-MAD choosing the steps, 10 runs (95 to 98 atoms): 179 to 22,388 s each on 32 vCPUs (AMD EPYC, Intel Xeon).", "rev-vdW-DF2 single point of a molecule in VASP, after a rough start in RPBE (3 atoms): 81 s on 8 vCPUs (AMD EPYC).", "RPBE single point of a molecule in VASP, after a rough start in RPBE (3 atoms): 50 s on 8 vCPUs (AMD EPYC).", "HSE06-D3(BJ) single point of a molecule in VASP, after a rough start in RPBE (3 atoms): 27 s on 8 vCPUs (AMD EPYC).", "rev-vdW-DF2 single point in VASP, after a rough start in RPBE, 7 runs (95 to 98 atoms): 136 to 864 s each on 16 vCPUs (AMD EPYC, Intel Xeon).", "RPBE single point in VASP, after a rough start in RPBE, 7 runs (95 to 98 atoms): 134 to 1,283 s each on 16 vCPUs (AMD EPYC, Intel Xeon).", "HSE06-D3(BJ) single point in VASP, after a rough start in RPBE, 7 runs (95 to 98 atoms): 213 to 2,244 s each on 32 vCPUs (AMD EPYC, Intel Xeon).", "r²SCAN+rVV10 force constants by finite differences in VASP, 6 runs (95 to 98 atoms): 1,358 to 5,370 s each on 32 vCPUs (AMD EPYC, Intel Xeon).", "r²SCAN+rVV10 force constants by finite differences in VASP (3 atoms): 434 s on 8 vCPUs (AMD EPYC).", "r²SCAN+rVV10 search for saddles and their ends in VASP, with the learned potential PET-MAD choosing the steps (98 atoms): 24,376 s on 32 vCPUs (AMD EPYC).", "search for open lines to the bond with the learned potential PET-MAD and D3(BJ) (98 atoms): 682 s on 16 vCPUs (Intel Xeon).", "search for an intact product with the learned potential PET-MAD and D3(BJ) (98 atoms): 466 s on 16 vCPUs (Intel Xeon)."]}